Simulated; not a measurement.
{"fragment": "Al(CH3CH(CH2)CH3)2Cp", "formula": "AlC13H23", "abbreviations": {"CH3CH(CH2)CH3": "isobutyl, C4H9", "Cp": "cyclopentadienyl, C5H5"}, "face": "Al₃Ta(110)", "about": "Part of a network of reactions for the thermal atomic layer deposition of Al3Ta on itself. The slab was cut from the crystal at rev-vdW-DF2's lattice (a = 3.846, c = 8.550 Å), and is 8.1 Å thick, with its lowest 57% of atoms held and Al outermost. In rev-vdW-DF2 it had the lowest surface energy of 23 endings of 9 low-index faces that aren't polar, each in its smallest cell, at chemical potentials midway between those of the film's equilibria with its two neighbouring solids. In rev-vdW-DF2's tests of this slab with Cl, CO and an adatom, a finer k-mesh than the energies' moved an energy of adsorption by up to 0.01 eV (0.7%), a wider cell (where the site was the same) by 0.01 eV (0.6%), and more held layers by 0.04 eV (2.3%), where the percentages are of those energies' mean size.", "method": "Plane-wave PAW DFT. rev-vdW-DF2 made the structures and vibrations, from starts that learned potentials proposed, and r²SCAN+rVV10, optB88-vdW and RPBE are single points on those structures. optB88-vdW is close kin to rev-vdW-DF2, so their agreement shows little, and RPBE has no dispersion, so it binds large fragments too weakly. A star marks what is adsorbed. Each fragment is alone in its cell on a clean face, where a film that grows is crowded and rough. Energies are electronic, with no zero-point energy unless they say so. The slab is Al88Ta24, with its lowest 64 atoms held, in a cell of 1.86 nm² by 27.5 Å, with a dipole correction. Its k-mesh is 2×2 shifted for structures and 3×3 shifted for energies, which are extrapolated from a Gaussian smearing of 0.2 eV. Each energy had a search for lower electronic states. rev-vdW-DF2's also tested for a magnet, and the other methods have spin only where it found one. Free molecules and solids were relaxed in rev-vdW-DF2 too, in cells and meshes of their own, and each method has one cutoff for them and the slab. Atoms count as bonded within 1.22 times the sum of their covalent radii plus 0.1 Å, and hollows of different stacking aren't told apart. Wavenumbers are with the slab held still, so by the reduced mass the stretch of a bond to one of its atoms is too low, by up to about half where that atom is much the lighter.", "search": "The learned potential PET-MAD relaxed 112 starts, which were made by docking it at random sites. It then tried 96 changes to the lowest. Another learned potential relaxed 144 more starts. DFT relaxed 5 of the proposed structures. Its state came from none of those searches' starts, but from a second search or a saddle's descent.", "known_errors": ["Against 9 binding energies of H, O and small molecules on Ru, Rh and Ir, derived from measurements, the mean absolute error was 0.33 eV (29% of the mean size) in rev-vdW-DF2, 0.49 (43%) in r²SCAN+rVV10, 0.33 (29%) in optB88-vdW and 0.29 (25%) in RPBE. In rev-vdW-DF2, all of them were too strong. RPBE's error is mostly that of NH₃ and two alkanes, which it binds too weakly or not at all. In rev-vdW-DF2, 7 differences between them of over 0.2 eV (0.61 on average) were 25% off, and 100% had the right sign. So rev-vdW-DF2 missed our pass mark (0.2 eV and 25%, with differences under 50% off and 85% right in sign). Trends between faces are barely tested. No measured case had a halogen, a precursor or a large ligand, or was on Mo or a compound.", "In all 26 whole reactions that were checked against tabulated enthalpies (of metal halides, carbonyls and RuO₄), all four methods put the way from the gaseous precursor to the film too far uphill, by a mean 1.6 to 1.9 eV a molecule (47% to 57% of the mean size). Their spread doesn't show this error, and how it's shared among the steps is unknown.", "A random 75 early fragments were searched again, about three times as hard and from another seed. In rev-vdW-DF2 that found a state over 0.1 eV lower (3% of a mean formation energy) in 6 of them, by at most 0.8 eV. The larger ones among them had had about 50 to 65 starts on PET-MAD, where later ones have 112."], "first_starts_that_became_something_else_on_PET-MAD": {"Al(CH3CH(CH2)CH3)(Cp)* + CH3CH(CH2)CH3*": 6, "Al(CH3CH(CH2)CH3)(C6H6)* + CH3CH2CH3*": 2, "Al(CH3CH(CH2)CH3)* + CH3CH(CH2)CH3* + (Cp)*": 1, "Al(CH3CH(CH2)CH3)2* + (Cp)*": 1}, "adsorption_energy_eV": {"reaction": "Al(CH3CH(CH2)CH3)2Cp(g) → Al(CH3CH(CH2)CH3)2(Cp)*", "rev-vdW-DF2": -1.1, "r²SCAN+rVV10": -1.14, "optB88-vdW": -1.14, "RPBE": 0.8, "range": "1.94 eV, 186% of their mean size (0.04 eV without RPBE)", "signs": "differ, but only by RPBE's"}, "formation_energy_eV": {"reaction": "Al(solid) + 13 CH4(g) → Al(CH3CH(CH2)CH3)2(Cp)* + 14.5 H2(g)", "rev-vdW-DF2": 9.79, "r²SCAN+rVV10": 11.12, "optB88-vdW": 9.52, "RPBE": 13.65, "range": "4.13 eV, 37% of their mean size (1.60 eV without RPBE)", "signs": "agree"}, "desorption": {"about": "Whole, by detailed balance with an ideal gas, assuming that every collision sticks with no barrier, on 15 sites a nm². It may react sooner. The adsorbate's atoms vibrate harmonically on a rigid slab, with imaginary modes and those under 50 cm⁻¹ raised to that, which understates the entropy of what is loosely bound.", "°C": [200, 300, 400], "rev-vdW-DF2_zero_point_change_on_adsorbing_eV": -0.02, "free_energy_of_adsorption_at_10_Pa_eV": {"rev-vdW-DF2": [0.43, 0.75, 1.06], "r²SCAN+rVV10": [0.39, 0.71, 1.02], "optB88-vdW": [0.39, 0.71, 1.02]}, "log10_rate_constant_per_s": {"rev-vdW-DF2": [8.4, 10.3, 11.6], "r²SCAN+rVV10": [7.9, 9.9, 11.3], "optB88-vdW": [7.9, 9.9, 11.3], "range": [0.5, 0.4, 0.3]}, "unbound_at_this_structure_or_too_weakly_bound_for_a_rate_in": ["RPBE"]}, "in_rev-vdW-DF2": {"bonded": "Al to 2 Al and 1 Ta; C to 1 Al", "bonds_to_the_slab_Å": {"Al1–Al(s)": [2.65, 2.99], "Al1–Ta(s)": [2.97], "C2–Al(s)": [2.23]}, "own_bonds_Å": {"Al1–C2": 2.31, "C2–C5": 1.54, "C5–C7": 1.53, "C5–C11": 1.53, "Al1–C15": 2.04, "C15–C18": 1.55, "C18–C20": 1.53, "C18–C24": 1.53, "Al1–C30": 2.13, "C28–C30": 1.45, "C30–C32": 1.45, "C32–C34": 1.4, "C28–C36": 1.38, "C34–C36": 1.44}, "bader_charge_e": -0.75, "bader_charges_e": {"Al1": 1.63, "C2": -0.81, "C5": 0.09, "C7": 0.01, "C11": 0.02, "C15": -0.66, "C18": 0.08, "C20": 0.02, "C24": 0.02, "C28": -0.07, "C30": -0.46, "C32": -0.13, "C34": -0.19, "C36": -0.07}, "work_function_eV": {"clean": 4.01, "with_it": 3.79}, "d_band_centre_of_the_bonded_atoms_when_clean_eV": 0.47, "largest_move_of_a_slab_atom_Å": 0.18, "wavenumbers_cm-1": "32 41 46 58 70 82 90 97 109 115 122 140 160 163 176 189 204 220 226 243 249 276 294 339 340 367 383 391 424 490 547 574 580 587 616 709 735 755 801 806 814 823 854 878 889 902 922 931 932 943 973 993 996 1001 1040 1045 1055 1067 1107 1132 1143 1153 1169 1181 1206 1231 1287 1293 1300 1306 1309 1341 1342 1354 1363 1367 1372 1384 1400 1408 1427 1428 1433 1445 1447 1450 1456 1469 2789 2831 2854 2873 2898 2907 2911 2923 2928 2929 2951 2970 2985 2986 2991 2993 2998 3019 3036 3097 3102 3122 3138", "structure_Å": "Al1 0.00 0.00 1.71; C2 1.50 1.64 2.32; H3 2.09 2.45 1.84; H4 0.59 2.20 2.60; C5 2.28 1.29 3.61; H6 1.67 0.60 4.22; C7 3.62 0.62 3.31; H8 4.26 1.27 2.70; H9 4.16 0.38 4.25; H10 3.49 -0.33 2.76; C11 2.50 2.56 4.44; H12 3.01 2.33 5.39; H13 1.54 3.05 4.69; H14 3.12 3.29 3.89; C15 0.81 -1.63 2.64; H16 1.49 -2.09 1.89; H17 1.50 -1.22 3.39; C18 0.00 -2.75 3.34; H19 -0.93 -2.97 2.77; C20 0.80 -4.05 3.40; H21 1.03 -4.45 2.39; H22 0.25 -4.85 3.94; H23 1.77 -3.89 3.91; C24 -0.39 -2.36 4.77; H25 -0.99 -1.44 4.82; H26 -0.98 -3.16 5.25; H27 0.51 -2.21 5.38; C28 -2.06 1.92 2.94; H29 -1.54 2.87 3.08; C30 -1.47 0.61 3.13; H31 -0.73 0.46 3.93; C32 -2.55 -0.34 2.95; H33 -2.50 -1.41 3.13; C34 -3.70 0.37 2.59; H35 -4.69 -0.06 2.49; C36 -3.39 1.78 2.61; H37 -4.09 2.59 2.39; Ta(s) -0.67 0.31 -1.17; Al(s) -0.94 -2.23 -0.04; Al(s) 1.79 1.19 0.16"}, "doubts": ["Some of these results are doubtful; see the notes after them."], "notes_on_the_results": {"doubts": ["In DFT 4 of its 5 starts didn't stay whole, and the lowest of those became Al(CH3CH(CH2)CH3)(Cp)* + CH3CH(CH2)CH3*, so this minimum may be a high and short-lived one, whose energy is no guide to how strongly the face binds it."]}, "run_times": ["a search for a fragment's poses with the learned potential PET-MAD (149 atoms): 1,609 s on 16 vCPUs (Intel Xeon).", "relaxations with a learned potential, and not DFT (149 atoms): 56 s on one shared H100.", "rev-vdW-DF2 relaxation of a slab, 6 runs (112 to 149 atoms): 74 to 1,602 s each on 16 vCPUs (AMD EPYC, Intel Xeon).", "rev-vdW-DF2 single point on a slab, with a search for lower electronic states, 3 runs (112 to 149 atoms): 42 to 577 s each on 16 vCPUs (AMD EPYC).", "r²SCAN+rVV10 single point on a slab, with a search for lower electronic states, 2 runs (112 to 149 atoms): 257 to 677 s each on 16 vCPUs (AMD EPYC, Intel Xeon).", "optB88-vdW single point on a slab, with a search for lower electronic states, 2 runs (112 to 149 atoms): 103 to 126 s each on 16 vCPUs (AMD EPYC).", "RPBE single point on a slab, with a search for lower electronic states, 2 runs (112 to 149 atoms): 89 to 264 s each on 16 vCPUs (Intel Xeon).", "rev-vdW-DF2 force constants of an adsorbate by finite differences in the DFT code, 7 runs (149 atoms): 780 to 2,277 s each on 16 vCPUs (AMD EPYC, Intel Xeon)."]}